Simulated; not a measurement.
{"formula": "CrFe3Ni12", "space_group": "P4/mmm", "property": "plasma frequency and Fermi velocity", "method": {"name": "r²SCAN", "program": "The DFT code and BoltzTraP2 26.3.1", "known_error": "In our tests on 28 metals, its plasma frequencies missed the measured ones by 13% in the median and were mostly too high, most of all in the magnets Fe and FeSn, at 1.7 and 2.6 times the measured."}, "notes": ["BoltzTraP2 interpolated the bands from 1890 irreducible k-points. The sums over the Fermi surface are at 300 K, without spin–orbit coupling. The plasma frequency is Drude's, unscreened. All electrons are taken to have one mean free path λ, which isn't calculated. Correlations that make electrons heavier are left out.", "These are the figures of the magnetic order that is given, and can change much with that order.", "The remaining notes are on the crystal's structure and ground state.", "r²SCAN puts the magnetic metals Cr, Fe and Co too low in energy beside many of their compounds, so one that has been made can seem unstable, most of all where that element is among its competing phases.", "r²SCAN can give a metal moments that are too large, or that the real one lacks, and can choose the wrong order."], "values": {"plasma_frequency_eV": 3.95, "rms_fermi_velocity_1e5_m_per_s": 3.04, "resistivity_times_mean_free_path_1e-16_ohm_m2": 12.2, "lowest_plasma_frequency_eV": 3.51, "highest_plasma_frequency_eV": 4.15, "resistivity_times_mean_free_path_along_best_axis_1e-16_ohm_m2": 11.0, "resistivity_times_mean_free_path_along_worst_axis_1e-16_ohm_m2": 15.9, "spin_polarisation_of_current_percent": 33}, "structure": {"cell": {"a": 3.524, "c": 14.078}, "sites": [["Cr", "1a", 0, 0, 0], ["Fe", "1b", 0, 0, 0.5], ["Fe", "2g", 0, 0, 0.2505], ["Ni", "1c", 0.5, 0.5, 0], ["Ni", "1d", 0.5, 0.5, 0.5], ["Ni", "2h", 0.5, 0.5, 0.252], ["Ni", "4i", 0, 0.5, 0.1283], ["Ni", "4i", 0, 0.5, 0.3758]], "relaxed_in": "r²SCAN", "starting_structure": "a calculated one from the Alexandria database"}, "ground_state": {"method": "r²SCAN", "program": "dft", "energy_above_hull_meV_per_atom": 7, "magnetic_order": "ferromagnetic"}, "notes_on_the_results": {"notes": ["The plasma frequency is 4.15 eV in the ab plane and 3.51 along c, with a root mean square of 3.95.", "The resistivity times λ is 11.0 × 10⁻¹⁶ Ω m² in the ab plane and 15.9 along c, with a harmonic mean of 12.2.", "The mean plasma frequency is 3.22 eV for the majority spin and 2.29 eV for the minority spin, which add in squares. In these sums the two spins have 0.34 and 0.36 states per eV and atom, with root-mean-square velocities of 3.55 and 2.47 × 10⁵ m/s. With one relaxation time, the current's spin polarisation is 33%, in favour of the majority spin."]}, "run_times": {"this_property": ["r²SCAN single point with band energies, 24 runs (16 atoms, 1,176 k-points, spin-polarised): from 59 s (bands at 57 k-points) to 2.9 min (bands at 160 k-points) on 16 vCPUs (Intel Xeon), summing to 37 min.", "BoltzTraP2, band interpolation and Boltzmann transport, 5 runs (16 atoms, 32 bands): from 18 s (128 irreducible k-points) to 65 s (1,890 irreducible k-points) on 4 vCPUs (Intel Xeon), summing to 2.6 min.", "Together these used 10 vCPU-hours."]}}